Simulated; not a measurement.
{"material": "amorphous Si₅₈Zn₂₇La₁₅ oxide", "nominal_atomic_percent": {"La": 5.65, "O": 62.34, "Si": 21.85, "Zn": 10.17}, "how_its_cells_were_made": "The learned potential PET-MAD-S 1.6 cooled 6 melts of about 100 atoms (starting temperature 3700 to 4000 K) at 80 to 88 K/ps, with its pressure corrected to DFT's, to 45% of their starting temperature, and then to 300 K in a few ps. VASP, in r²SCAN+rVV10 without spin, then relaxed each glass's atoms and volume at 0 K. Springs kept the hot anions from pairing. So fast a quench leaves more disorder than a real glass has, and the composition may really crystallise or unmix.", "cell": "Number 1 of 6. One cell's values scatter about the glass's.", "atoms_in_the_cell": {"La": 6, "O": 63, "Si": 22, "Zn": 10}, "structure": {"method": "A learned potential's quench, last relaxed in r²SCAN+rVV10 by our DFT code.", "cubic_cell_side_angstrom": 11.052, "positions_angstrom": {"La": [[9.24, 0.83, 0.25], [7.06, 8.93, 0.91], [1.3, 10.3, 2.99], [2.01, 8.63, 7.59], [4.06, 4.19, 1.53], [4.01, 6.98, 10.1]], "O": [[5.95, 4.15, 6.0], [4.67, 6.39, 3.16], [8.11, 1.91, 2.45], [1.39, 1.5, 4.48], [6.94, 4.44, 9.03], [3.65, 5.34, 5.64], [8.69, 9.13, 5.09], [1.86, 6.66, 9.12], [1.79, 7.12, 5.99], [7.88, 0.53, 4.61], [10.92, 5.67, 10.6], [6.65, 7.08, 9.85], [8.23, 9.51, 9.74], [9.41, 6.59, 4.56], [4.12, 3.28, 4.11], [10.42, 0.02, 5.1], [8.45, 4.35, 3.41], [3.06, 6.49, 1.17], [10.51, 8.02, 6.38], [4.72, 1.92, 1.49], [8.32, 5.36, 11.04], [3.54, 0.01, 4.13], [3.12, 3.96, 10.5], [3.05, 10.48, 1.24], [4.85, 0.55, 6.45], [7.29, 6.63, 3.05], [10.38, 8.2, 8.81], [10.72, 5.84, 7.9], [1.15, 4.51, 5.36], [2.93, 8.48, 3.07], [1.09, 4.05, 8.84], [5.62, 5.32, 0.2], [3.54, 2.95, 6.63], [10.2, 3.25, 1.68], [10.01, 2.52, 4.27], [10.59, 10.13, 10.7], [8.31, 6.83, 7.53], [4.5, 0.44, 10.32], [5.9, 7.35, 5.35], [4.02, 9.15, 5.85], [6.14, 2.61, 10.61], [4.43, 7.48, 7.74], [5.97, 0.24, 2.99], [9.39, 7.77, 0.14], [8.94, 3.79, 6.82], [6.31, 1.92, 8.12], [8.45, 10.41, 2.21], [0.2, 0.98, 1.81], [5.89, 8.69, 2.98], [1.84, 3.21, 2.16], [2.9, 9.35, 9.71], [8.57, 0.16, 7.01], [6.83, 0.3, 0.41], [10.98, 8.63, 3.75], [0.87, 2.47, 10.86], [0.01, 2.08, 6.67], [2.3, 10.9, 6.55], [8.55, 2.23, 9.41], [9.76, 6.12, 2.01], [2.57, 1.87, 8.86], [6.33, 9.23, 7.19], [4.9, 9.0, 0.18], [2.18, 5.96, 3.57]], "Si": [[6.89, 5.54, 10.3], [8.88, 10.68, 5.49], [7.03, 2.79, 9.27], [4.42, 3.92, 5.66], [9.97, 8.11, 4.83], [9.65, 6.18, 0.41], [0.69, 5.59, 9.18], [7.55, 0.42, 3.02], [0.63, 2.48, 1.42], [2.16, 5.81, 5.21], [3.73, 10.11, 10.86], [9.72, 8.96, 10.09], [3.69, 10.75, 5.72], [3.14, 6.95, 2.7], [5.54, 1.26, 0.26], [8.74, 5.93, 3.26], [9.86, 7.2, 7.61], [5.92, 7.27, 3.72], [9.21, 3.0, 2.97], [10.99, 1.54, 5.12], [2.0, 3.07, 9.8], [5.19, 8.23, 6.55]], "Zn": [[4.65, 1.54, 3.44], [10.69, 4.26, 6.46], [6.59, 0.15, 7.15], [7.3, 8.27, 8.5], [4.37, 9.84, 2.69], [9.13, 2.03, 7.5], [7.41, 4.9, 6.91], [4.38, 1.85, 8.03], [2.05, 3.27, 4.08], [1.95, 1.77, 7.0]]}}, "density": {"method": "The volume that VASP's r²SCAN+rVV10 gave after the learned potential's quench.", "known_error": "It was 4% from the measured density (root mean square) in 45 oxide glasses and dense films.", "g_per_cm3": 3.83}, "thermal_conductivity": {"method": "Calculated by the harmonic theory of Allen and Feldman, in r²SCAN+rVV10 without spin, by our plane-wave PAW DFT code. That relaxed the cell's atoms again at its volume, to 0.003 eV/Å, and found its force constants by perturbation theory, at 500 eV and Γ. They were interpolated to 4×4×4 wavevectors, with the long-ranged forces of the Born charges. A mode's diffusivity sums its couplings to the others by the heat flux, and we gave that sum's delta function a Gaussian's standard deviation of 1.3 meV, which is four spacings of the lower half of the modes. The modes have Bose–Einstein statistics, and the structure is frozen at every temperature. Anharmonicity, the long free paths of sound waves, any electrons' heat and a film's interfaces are left out.", "known_error": "It usually reads low, and it failed its check on films. For about 55 bulk oxide glasses at room temperature, it gave a median 0.8 of the measured value, and 0.65 to 1.1 for eight in ten. About a quarter of those were measured as diffusivities, which we multiplied by our own heat capacities. For 19 oxide and nitride films the median was 0.8 too, but that range was 0.5 to 1.6, and it predicted the changes between one laboratory's films no better than assuming none. In–Zn and In–Ga–Zn oxides read 0.45 to 0.75, and no oxide of Hf or Zr could be checked. Other temperatures are nearly unchecked, and the cold values can be much lower still, as Si₃N₄'s was at 100 K.", "at_300_k_w_per_m_k": 0.66, "along_x_y_and_z_at_300_k_w_per_m_k": [0.635, 0.707, 0.639], "by_temperature_w_per_m_k": {"100 K": 0.357, "150 K": 0.477, "200 K": 0.558, "250 K": 0.616, "300 K": 0.66, "400 K": 0.721, "500 K": 0.759, "600 K": 0.785}}, "dielectric_response": {"method": "Perturbation theory in r²SCAN+rVV10 by our DFT code, on a shifted 2×2×2 mesh, with the ions' part from the harmonic modes at Γ. One soft mode can dominate that part in a cell.", "known_error": "These weren't themselves checked against measurements. In 356 oxide cells both constants were a median 2% above those of a method in VASP, whose static constant erred by about 25% against measured oxides. That one was 1.6 to 1.8 times too high for five of nine films with much La or Zr, and only 0.4 to 0.6 of the four highest measured constants, those of Nb₂O₅, SrTa₂O₆, LaLuO₃ and a bismuth borate.", "electronic_dielectric_constant": 2.88, "static_dielectric_constant": 8.06, "mean_born_charges_e": {"La": 3.95, "O": -1.84, "Si": 3.23, "Zn": 2.09}}, "run_times": ["r²SCAN+rVV10 relaxation, perturbation theory with a field and Allen–Feldman sums in our DFT code (101 atoms): 448 s on 16 vCPUs (AMD EPYC)."]}